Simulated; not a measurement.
{"formula": "Mn2AsPO7", "space_group": "Cm", "property": "lattice thermal conductivity", "of": {"temperature_K": 600}, "method": {"name": "the phonons' Boltzmann equation with three-phonon, four-phonon and isotope scattering but none by spins, and wave-like tunnelling between branches, on forces from r²SCAN+U", "program": "The DFT code, phono3py 4.13 and FourPhonon 1.3, with our own scripts for the force constants", "known_error": "In our tests near 300 K, some in PBEsol, crystals that were too anharmonic for this method or had imaginary modes came out at 0.3 to 4 times the measured value."}, "notes": ["As and P are ordered here on sites with like surroundings, over which a real sample may mix them at random. The conductivity is the ordered model's. Scattering by disorder is left out, so the disordered alloy's may be several times lower, above all where it mixes unlike masses.", "The forces are those of the antiferromagnetic state that was calculated, at 0 K. Heat that the spins carry is left out, and so is their scattering of phonons. That scattering would lower the lattice's part, above all where the spins are disordered. In our test at 300 K, MnF₂, MnO and MnTe, and NiO and Fe₂O₃ with a U, came out at 0.7 to 1.4 times their measured conductivities, but Cr₂O₃ at 3.4 times.", "An element's sites are numbered in the order in which the structure lists them.", "Wavevectors q are in the reciprocal axes of the conventional cell. After ≡ comes the shortest equivalent one.", "The remaining notes are on the crystal's structure and ground state.", "In our tests on oxides of divalent Mn or Ni, the gap in r²SCAN with a U was mostly too narrow, by up to 1.8 eV.", "r²SCAN+U can choose the wrong magnetic order, or give one to a crystal that really has none."], "caution": "Some of these results are doubtful; see the notes after them.", "values": {"conductivity_W_per_m_K": null}, "structure": {"cell": {"a": 6.672, "b": 8.681, "c": 4.696, "beta": 102.37}, "sites": [["Mn", "4b", 0, 0.1928, 0], ["As", "2a", 0.2756, 0, 0.5939], ["P", "2a", 0.7252, 0, 0.4122], ["O", "2a", 0.131, 0, 0.2576], ["O", "2a", 0.5264, 0, 0.5435], ["O", "2a", 0.8972, 0, 0.6876], ["O", "4b", 0.2263, 0.3546, 0.2288], ["O", "4b", 0.265, 0.162, 0.7825]], "relaxed_in": "r²SCAN+U (U = 1.7 eV on Mn)", "starting_structure": "a calculated one from the Open Quantum Materials Database"}, "ground_state": {"method": "r²SCAN+U", "program": "dft", "energy_above_hull_meV_per_atom": 5, "magnetic_order": "antiferromagnetic"}, "notes_on_the_results": {"notes": ["The conductivity isn't settled, since at 600 K the calculated widths of its phonons are on average 33.4% of their frequencies, counting none as over 100%, and we trust this perturbation theory only up to 8%. Without four-phonon scattering, whose calculated rates are unsure once they are so high, the mean width would be 19.0%. The fitted force constants give no imaginary phonon.", "The solution itself came to 1.12 W/(m K), as a mean over directions. That and the figures below may be far off, and count as no values. In our tests, crystals that were too anharmonic mostly came out at 0.4 to 0.9 times their measured conductivities, but CuI at 4 times. The force constants were fitted to the forces in 70 randomly displaced supercells, with Born charges found by perturbation theory with PBEsol+U, on the crystal as relaxed in that, with a U of 3.9 eV on Mn.", "By direction, the solution came to 1.11 W/(m K) along a, 1.20 along b and 1.10 along c, and its principal values are 1.01, 1.17 and 1.20. The lowest lies 35° from the normal to a and b.", "The heat capacity is 3.05 MJ/(m³ K). In displacements as large as classical thermal motion's, the cubic forces are 20% of the harmonic ones. The strongest bonds set that figure, which says little of a loosely held atom. Over all the modes, most of which carry little heat, the phonons' widths are on average 33.4% of their frequencies, and would be 19.0% without four-phonon scattering. Four-phonon collisions make 41% of the scattering of those that carry the heat.", "Half of the heat is carried by phonons below 182 cm⁻¹, and nine tenths below 455, in a spectrum that reaches 1118 and whose widest gap runs from 637 to 819. Half is carried by free paths of over 0.25 nm, in modes that hold 5.3% of the heat capacity. Half is carried by phonons that are faster than 2.0 km/s, and half by those that live longer than 0.14 ps. These medians follow whichever modes still carry the heat, so more scattering can raise them.", "By frequency, in steps of 100 cm⁻¹ from zero, the shares of the heat are 33, 22, 26, 6, 5, 2 and 1%, with 5% above 700. By branch, counted from the lowest at each wavevector, the first 6 carry 19, 7, 7, 5, 2 and 3%, and the other 27 together 59%.", "These are the 8 modes with the largest shares of the heat on this mesh of 770 wavevectors, each with its number of equivalent wavevectors, its frequency, speed and lifetime, and their joint share: branch 1 at q = (1/7, 0, −1/11), ×2, 27 cm⁻¹, 3.2 km/s, 4.0 ps, 3.8%; branch 1 at q = (0, 1/5, 1/11), ×4, 27 cm⁻¹, 2.7 km/s, 3.1 ps, 3.7%; branch 1 at q = (0, 1/5, 0), ×2, 22 cm⁻¹, 2.9 km/s, 3.2 ps, 2.9%; branch 1 at q = (0, 0, 1/11), ×2, 23 cm⁻¹, 3.4 km/s, 2.5 ps, 2.5%; branch 3 at q = (0, 0, 1/11), ×2, 43 cm⁻¹, 6.4 km/s, 0.57 ps, 2.0%; branch 1 at q = (1/7, 0, 0), ×2, 21 cm⁻¹, 2.9 km/s, 2.3 ps, 1.9%; branch 14 at q = (0, 0, 1/11), ×2, 289 cm⁻¹, 11 km/s, 0.16 ps, 1.1%; branch 1 at q = (1/7, 1/5, 0), ×4, 34 cm⁻¹, 3.0 km/s, 0.67 ps, 1.0%. The modes nearest Γ also stand for the longer waves that the mesh misses, so their shares, and those of the lowest frequencies, depend on the mesh. The four-phonon rates are sampled at random, so the lifetime and share of a mode that is scattered mostly that way can be far off.", "It would be 26% higher without four-phonon scattering, the same with one isotope of each element, and the same by relaxation times. Tunnelling between modes gives 86% of it, or 0.97 W/(m K), which is left out of the shares of the heat above. In grains of 100 nm, whose walls scatter every phonon, it is 1.12 W/(m K), or 100% as much. That includes 0.97 W/(m K) of tunnelling, which was calculated again with the walls' scattering added to the modes' widths. Of the heat in those grains, tunnelling aside, half is carried below 187 cm⁻¹ and nine tenths below 457, and the lowest three branches carry 31%. With tunnelling, the conductivity within such a grain is 1.11 W/(m K) along a, 1.19 along b and 1.09 along c. Tunnelling isn't calculated again for the mean values without four-phonon scattering and with one isotope of each element, but is held at 0.97 W/(m K).", "By the fitted force constants, the lowest optical mode at Γ is 61 cm⁻¹, with 83% of its kinetic energy on O (59% on O2 and 15% on O4) and 16% on Mn; and the lowest mode of the waves that double the cell, at q = (1, 0, 1/2) ≡ (0, 1, 1/2), is 25 cm⁻¹, with 75% of its kinetic energy on O (49% on O2 and 16% on O4) and 13% on Mn. Under 40 cm⁻¹ the fit can be off by tens of cm⁻¹, and can hide a weak instability. A mode can be low because its atoms are heavy, so these shares needn't show which atom is held most loosely.", "At 600 K its phonons are strongly damped. Heat then also shifts their frequencies, which is left out, and can change the value by a third or more.", "Its harmonic spectrum, by frozen waves, leaves it unsettled whether any mode is imaginary. The lowest came out at 12i cm⁻¹ at q = (2/3, 0, 1/3)."]}, "run_times": {"this_property": ["Drawing of randomly displaced supercells: 2 s on 4 vCPUs (AMD EPYC).", "r²SCAN+U single point, 74 runs (spin-polarised): from 14 s (66 atoms, 4 k-points) to 79 s (110 atoms, 6 k-points) on 16 vCPUs (Intel Xeon), summing to 46 min.", "PBEsol+U single point (22 atoms, 40 k-points, spin-polarised): 25 s on 4 vCPUs (Intel Xeon).", "PBEsol+U single point (22 atoms, 144 k-points, spin-polarised): 27 s on 16 vCPUs (Intel Xeon).", "PBEsol+U relaxation (22 atoms, 40 k-points, spin-polarised, 7 steps): 22 s on 16 vCPUs (Intel Xeon).", "PBEsol+U single point with band energies, 3 runs (22 atoms, 144 k-points, spin-polarised): from 33 s (bands at 22 k-points) to 48 s (bands at 101 k-points) on 16 vCPUs (Intel Xeon), summing to 2.1 min.", "PBEsol+U DFPT permittivity and Born charges with their ground state (22 atoms, 63 k-points, further k-points of its own for the field's response, spin-polarised): 51 s on 16 vCPUs (Intel Xeon).", "phono3py and FourPhonon, phonon Boltzmann transport with three-phonon scattering and randomly sampled four-phonon processes, after a fit of force constants to given forces (11 atoms, 770 three-phonon q-points): 9.2 min on 16 vCPUs (Intel Xeon).", "Together these used 16 vCPU-hours."]}}